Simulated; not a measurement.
{"formula": "AgInGeS4", "space_group": "I-4", "property": "Seebeck coefficient against doping and temperature", "of": {"carriers": "electrons"}, "method": {"name": "Boltzmann equation at a constant relaxation time, on HSE06's bands with spin–orbit coupling, as our own script fitted them to its levels and r²SCAN's", "program": "The DFT code and BoltzTraP2 26.3.1", "known_error": "In our only tests with gaps over 1 eV in r²SCAN, on three oxides and TiCoSb, whose gaps reach 2.2 eV, it fell short of all 14 measured coefficients, typically by a third."}, "notes": ["BoltzTraP2 interpolated the bands from 228 k-points that symmetry leaves distinct, and misses further points near the edges by about 1 meV.", "Each mass is that of one parabolic band with as many electrons and the same conductivity or Seebeck coefficient.", "The values without an axis are for grains of all orientations side by side.", "While one sign of carrier conducts, the coefficient depends on how the relaxation time changes with energy, and not on its length. The second set of values has scattering in proportion to the density of states, which in doped crystals missed measurements by more, nearly always falling short, and sometimes had the wrong sign.", "The highest power factor is sought among the dopings of 10¹⁷ to 10²¹ per cm³ that give the coefficient the carriers' own sign, and leave the Fermi level within 0.5 eV of the gap.", "Doping only moves the Fermi level in the static crystal's bands, which is crude at 10²¹ per cm³. Phonon drag and polarons are left out, and whether the crystal can be so doped or so heated isn't calculated.", "The remaining notes are on the crystal's structure and ground state.", "r²SCAN+rVV10 puts Cu's and Ag's filled d levels too high, so such a compound's gap is typically 0.6 to 1.1 eV too narrow, and can close."], "caution": "Some of these results are doubtful; see the notes after them.", "values": {"net_doping_per_cm3": [1e+18, 1e+19, 1e+20, 1e+21], "seebeck_coefficient_microvolt_per_K": {"300 K": [-324, -145, -39, null], "600 K": [-415, -224, -77, null], "900 K": [-470, -276, -112, null]}, "seebeck_coefficient_with_scattering_by_density_of_states_microvolt_per_K": {"300 K": [-274, -104, -17, null], "600 K": [-362, -174, -37, null], "900 K": [-413, -220, -59, null]}, "seebeck_coefficient_by_axis_microvolt_per_K": {"a": {"300 K": [-324, -144, -39, null], "600 K": [-415, -224, -77, null], "900 K": [-470, -276, -111, null]}, "c": {"300 K": [-325, -145, -40, null], "600 K": [-416, -225, -79, null], "900 K": [-472, -278, -113, null]}}, "conductivity_over_relaxation_time_1e18_per_ohm_m_s": {"300 K": [0.1, 0.99, 8.3, null], "600 K": [0.096, 0.94, 8.0, null], "900 K": [0.089, 0.88, 7.6, null]}, "conductivity_over_relaxation_time_by_axis_1e18_per_ohm_m_s": {"a": {"300 K": [0.11, 1.1, 8.9, null], "600 K": [0.1, 1.0, 8.6, null], "900 K": [0.096, 0.94, 8.2, null]}, "c": {"300 K": [0.086, 0.84, 7.1, null], "600 K": [0.081, 0.8, 6.9, null], "900 K": [0.076, 0.75, 6.6, null]}}, "fermi_level_above_the_conduction_band_bottom_eV": {"300 K": [-0.03, 0.05, 0.26, null], "600 K": [-0.12, 0.01, 0.25, null], "900 K": [-0.23, -0.04, 0.23, null]}, "conductivity_mass_in_electron_masses": {"300 K": [0.28, 0.28, 0.34, null], "600 K": [0.29, 0.3, 0.35, null], "900 K": [0.32, 0.32, 0.37, null]}, "seebeck_mass_in_electron_masses": {"300 K": [0.27, 0.27, 0.28, null], "600 K": [0.27, 0.27, 0.29, null], "900 K": [0.28, 0.28, 0.3, null]}, "highest_power_factor_over_relaxation_time_1e10_W_per_m_K2_s": {"300 K": 2.1, "600 K": 5.6, "900 K": 9.8}, "doping_at_that_power_factor_per_cm3": {"300 K": 1e+19, "600 K": 3e+19, "900 K": 6e+19}, "seebeck_coefficient_at_that_power_factor_microvolt_per_K": {"300 K": -132, "600 K": -138, "900 K": -142}, "gap_of_these_bands_eV": 2.76}, "structure": {"cell": {"a": 5.84, "c": 9.918}, "sites": [["Ag", "2a", 0, 0, 0], ["In", "2b", 0, 0, 0.5], ["Ge", "2c", 0, 0.5, 0.25], ["S", "8g", 0.232, 0.2601, 0.3579]], "relaxed_in": "r²SCAN+rVV10", "starting_structure": "a calculated one from the Alexandria database"}, "ground_state": {"method": "r²SCAN+rVV10", "program": "dft", "energy_above_hull_meV_per_atom": 4, "magnetic_order": "none"}, "notes_on_the_results": {"notes": ["The bands are r²SCAN's, corrected by a fit to HSE06's own levels at 54 k-points. Near the edges the fit misses a point that is left out of it by about 3 meV, on average.", "The bands have a gap of 2.76 eV, against a gap of 2.06 eV in r²SCAN with spin–orbit coupling.", "Within 0.3 eV of their bottom, the conduction bands have minima at Γ (one valley).", "A null Seebeck coefficient at one doping is where the Fermi level would lie over 0.5 eV beyond the gap, which wasn't calculated."]}, "run_times": {"this_property": ["r²SCAN single point, 2 runs (7 atoms): 7 s (4×4×4 k-mesh) and 19 s (245 k-points) on 4 vCPUs (AMD EPYC).", "r²SCAN single point with band energies, 3 runs (7 atoms, 4×4×4 k-mesh): from 7 s (bands at 18 k-points) to 15 s (bands at 15 k-points) on 4 vCPUs (AMD EPYC), summing to 35 s.", "r²SCAN+SOC single point with band energies, 4 runs (7 atoms, 4×4×4 k-mesh): from 11 s (bands at 29 k-points) to 25 s (bands at 105 k-points) on 16 vCPUs (AMD EPYC), summing to 68 s.", "r²SCAN+SOC single point with band energies (7 atoms, 4×4×4 k-mesh, bands at 8 k-points): 11 s on 4 vCPUs (AMD EPYC).", "Gaussian-process model of a hybrid's correction to the bands, 3 runs: 2 to 3 s each on 4 vCPUs (AMD EPYC), summing to 7 s.", "HSE06+SOC single point with band energies, 2 runs (7 atoms, 32 k-points, light settings): 69 s (bands at 20 k-points) and 1.7 min (bands at 26 k-points) on 16 vCPUs (AMD EPYC).", "BoltzTraP2, band interpolation and Boltzmann transport (7 atoms, 12 bands, 228 irreducible k-points): 7 s on 4 vCPUs (AMD EPYC).", "BoltzTraP2, band interpolation and search for valleys (7 atoms, 12 bands, 228 irreducible k-points): 4 s on 4 vCPUs (AMD EPYC).", "Together these used 69 vCPU-minutes."]}}